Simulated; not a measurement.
{"formula": "Ba3Ga2As4", "space_group": "C2/m", "property": "orbital make-up of the electronic states", "method": {"name": "r²SCAN+rVV10, with Löwdin's projections of the states", "program": "our DFT code", "known_error": "In our tests on 61 crystals, our DFT code and VASP agreed within 0.05 eV on a centre and 1 point on a share nine times in ten, but another choice of orbitals often changes a share by 10 to 60% of itself, and typically moves a centre by 0.1 eV, or by 0.3 for an early metal's d and 0.7 for a metal's p."}, "notes": ["Our DFT code projects the states on free atoms' orbitals, made orthogonal by Löwdin's method, and our own script averages over energy, so counts and shares are approximate.", "A shell's centre is the mean energy of the middle 80% of its filled states, over all its element's atoms, and its marks are the means around their 10% and 90% points. Its count includes its share of the bonds, so a formally empty shell has one too.", "Energies are from the Fermi level, and states are counted down to −17 eV. A shell may have gaps between its marks, so its centre is a mean and needn't be a level. Weight in a distant band can pull a mark far out, and the centre too.", "Densities of states are of both spins, and are converged to about 5%, except beside narrow peaks and in dips. Those at the Fermi level are averaged over about 0.1 eV, so beside a steep edge they take in its tail.", "The rest of the states lies in shells that aren't named, such as most elements' outer s, or in no orbital, as between the atoms. Most metals' empty p shells aren't projected on, so their neighbours' counts and shares take in part of that weight.", "The empty d shell of Ba is projected on for the shares, and not for the counts.", "The d shell of Ba is wide enough to take in part of the neighbours' states, so its weight at the Fermi level can be too high.", "These states are calculated without spin–orbit coupling, which would split Ba 5p."], "caution": "The crystal's structure or ground state is in some doubt; see the notes after the results.", "structure": {"cell": {"a": 14.743, "b": 4.333, "c": 9.735, "beta": 122.87}, "sites": [["Ba", "2a", 0, 0, 0], ["Ba", "4i", 0.3725, 0, 0.2729], ["Ga", "4i", 0.3115, 0, 0.6543], ["As", "4i", 0.1143, 0, 0.412], ["As", "4i", 0.3149, 0, 0.9037]], "relaxed_in": "r²SCAN+rVV10", "starting_structure": "a calculated one from the Alexandria database"}, "values": {"filled_shells": {"Ba 5p": {"electrons_per_atom": 6.0, "centre_eV": -13.54, "lower_mark_eV": -14.0, "upper_mark_eV": -12.3}, "Ga 4s": {"electrons_per_atom": 1.1, "centre_eV": -6.97, "lower_mark_eV": -11.7, "upper_mark_eV": -4.7}, "Ga 4p": {"electrons_per_atom": 1.9, "centre_eV": null, "lower_mark_eV": null, "upper_mark_eV": -1.8}, "As 4s": {"electrons_per_atom": 1.7, "centre_eV": -10.16, "lower_mark_eV": -12.4, "upper_mark_eV": -6.3}, "As 4p": {"electrons_per_atom": 4.3, "centre_eV": -2.09, "lower_mark_eV": -5.3, "upper_mark_eV": -0.7}}, "states_at_the_fermi_level_per_eV_per_atom": 0.046, "mean_states_per_eV_per_atom_in_ranges_from_the_fermi_level": {"−1.5 to 0 eV": 0.58, "−0.3 to 0 eV": 0.067, "0 to 0.3 eV": 0.077, "0 to 1.5 eV": 0.23}, "shares_at_the_fermi_level_percent": {"As 4p": 42, "Ga 4s": 18, "Ga 4p": 17, "Ba 5d": 16, "As 4s": 3, "the rest": 5}, "states_at_the_fermi_level_per_eV_per_atom_of_its_element": {"Ba 5d": 0.022, "Ga 4s": 0.036, "Ga 4p": 0.035, "As 4s": 0.003, "As 4p": 0.044}}, "ground_state": {"method": "r²SCAN+rVV10", "program": "our DFT code", "energy_above_hull_meV_per_atom": 61, "magnetic_order": "none"}, "notes_on_the_results": {"notes": ["Part of Ga 4p lies far down, among the s bands, which pull its lower mark down to −11.6 eV, and can pull its centre too, which comes out at −4.97 eV, so neither is given as a value.", "Within 1.5 eV of the Fermi level the density of states, per eV and atom and averaged over about 0.1 eV, is highest (1.03) at −1.40 eV. It stays above half of that from −2.63 to −0.58 eV, which reaches beyond those 1.5 eV. Within 1.5 eV of the Fermi level it is lowest (0.037) at −0.05 eV.", "The remaining notes are on the crystal's structure and ground state.", "Another structure of this formula, one built by analogy with a form of Sr₃Ga₂As₄, in space group C2/c, lies 49 meV per atom below the crystal.", "The ground state's bands, in r²SCAN+rVV10, touch or overlap only slightly, and that functional can close a real gap."]}, "run_times": {"this_property": ["Our DFT code, r²SCAN+rVV10 single point with density of states, 2 runs (9 atoms, 9×9×9 k-mesh, 17×17×17 k-mesh for the density of states): 2.5 to 2.6 min each on 16 vCPUs (AMD EPYC).", "Of these, the runs added for the analysis of the shells (methods run: r²SCAN+rVV10) used 42 vCPU-minutes.", "Of these, the runs added for the analysis of the Fermi level (methods run: r²SCAN+rVV10) used 40 vCPU-minutes.", "A calculation may also rest on runs that weren't added for it."]}}